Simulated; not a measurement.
{"formula": "CuAuSn", "space_group": "I4/mmm", "property": "Seebeck coefficient against doping and temperature", "of": {"carriers": "holes"}, "method": {"name": "Boltzmann equation at a constant relaxation time, on r²SCAN's bands with spin–orbit coupling", "program": "The DFT code and BoltzTraP2 26.3.1", "known_error": "In our tests on six undoped semimetals at 300 K, it had the wrong sign in four, and missed the measured coefficients by 9 to 177 μV/K. In later tests with the DFT code on ScAs and WSi₂, whose bands overlap by over 1 eV, it had the right signs, and missed their small coefficients by up to 7 μV/K. Our only test on a doped crystal whose bands overlap by over 0.1 eV in r²SCAN was Cu₃SbSe₄, which is really a semiconductor, and there it missed measured coefficients by up to 340 μV/K."}, "notes": ["Each mass is that of one parabolic band with as many holes and the same conductivity or Seebeck coefficient. Those are of the holes alone, and count the undoped crystal's own among them. The Seebeck mass is null where no such band was found.", "The values without an axis are for grains of all orientations side by side.", "While one sign of carrier conducts, the coefficient depends on how the relaxation time changes with energy, and not on its length. The second set of values has scattering in proportion to the density of states, which in doped crystals missed measurements by more, nearly always falling short, and sometimes had the wrong sign. Among undoped semimetals it had the measured sign in CoSi, NbP, NbAs, TaAs and ScAs, but on r²SCAN's bands not in Fe₂VAl.", "Doping only moves the Fermi level in the static crystal's bands, which is crude at 10²¹ per cm³. Phonon drag and polarons are left out, and whether the crystal can be so doped or so heated isn't calculated."], "caution": "Some of these results are doubtful; see the notes after them.", "structure": {"cell": {"a": 4.109, "c": 12.839}, "sites": [["Cu", "4c", 0, 0.5, 0], ["Au", "4e", 0, 0, 0.1312], ["Sn", "4e", 0, 0, 0.3451]], "relaxed_in": "r²SCAN", "starting_structure": "a calculated one from the Materials Project"}, "values": {"seebeck_coefficient_microvolt_per_K": null}, "ground_state": {"method": "r²SCAN", "program": "dft", "energy_above_hull_meV_per_atom": 24, "magnetic_order": "none"}, "notes_on_the_results": {"notes": ["The interpolation misses further points by about 20 meV, which is more than our check allows. So the figures are only a guide, and aren't counted as this crystal's values.", "The undoped crystal's own electrons and holes change the coefficient by 10 μV/K or more up to 10²¹ per cm³ at 300 K, up to 10²¹ at 600 K and up to 10²¹ at 900 K, and the second set's often at heavier doping and lower temperature too. Those values, of which some even have their sign reversed, hang on the overlap, and on giving electrons and holes the same relaxation time. r²SCAN can close a real gap.", "The bands have an overlap of 4.40 eV, against an overlap of 4.54 eV without spin–orbit coupling. A narrow gap or an overlap can change much with the method, and these results with it.", "Within 0.3 eV of their top, the valence bands have maxima at a point near k = (0.41, 0, 0.01) (4 valleys). Here k is in the reciprocal axes of the conventional cell. Valleys with a barrier of under 15 meV between them count as one.", "BoltzTraP2 interpolated the bands from 800 k-points that symmetry leaves distinct, and misses further points in and around the overlap by about 20 meV.", "If the real crystal has a gap, even HSE06 may leave it too narrow or closed, since the structure was relaxed without one, which can move the bonds that set it.", "The undoped values hang on the overlap, and the coefficient above all on the assumption that electrons and holes have the same relaxation time.", "No doping that was calculated gives the coefficient the carriers' own sign, so they have no power factor."]}, "run_times": {"this_property": ["r²SCAN+SOC single point with band energies, 4 runs (6 atoms, 512 k-points): from 16 s (bands at 48 k-points) to 32 s (bands at 258 k-points) on 16 vCPUs (AMD EPYC), summing to 1.8 min.", "BoltzTraP2, band interpolation and Boltzmann transport (6 atoms, 15 bands, 800 irreducible k-points): 33 s on 4 vCPUs (Intel Xeon).", "BoltzTraP2, band interpolation and search for valleys (6 atoms, 15 bands, 800 irreducible k-points): 23 s on 4 vCPUs (Intel Xeon).", "Together these used 32 vCPU-minutes."]}}